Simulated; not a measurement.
{"formula": "Zn2In2S5", "space_group": "R3m", "property": "relaxed structure and ground state", "method": {"name": "HSEsol", "program": "dft", "in_general": "The crystal is relaxed with density functional theory in a plane-wave PAW code, using HSEsol, a hybrid of PBEsol with a quarter of exact exchange at short range, with spin. DFT starts from a learned potential's guess (PET-MAD or PET-OMat) where that lies near the starting structure, and from the starting structure too where the guess goes far. A few collinear magnetic orders are tried wherever a moment survives, and the relaxation keeps the starting symmetry unless such an order lowers it. All this is at 0 K, for perfectly ordered crystals, without zero-point energy, spin–orbit coupling, a Hubbard U or long-range dispersion forces. Here r²SCAN relaxes each crystal first and searches its magnetic orders. HSEsol then relaxes it again on a coarser k-mesh, and its energy is corrected to the usual mesh by the change that r²SCAN shows between the two. In HSE06, where we tested it, that leaves an error of about 2 meV per atom in an insulator, and up to 20 in a metal. Where both functionals give a crystal no moments and a gap of over 0.15 eV, and r²SCAN shows that the coarser mesh displaces its structure, that is corrected in the same way.", "caveats": ["HSEsol keeps HSE06's screening length, which HSE06's authors chose partly by its agreement with 13 solids' measured band gaps, and this crystal may have been among them."]}, "values": {"volume_Å3_per_atom": 21.5, "density_g_per_cm3": 4.47, "formation_energy_eV_per_atom": -0.744, "band_gap_eV": 0.92, "least_direct_gap_eV": 0.92, "magnetic_order": "none"}, "structure": {"cell": {"a": 3.856, "c": 45.089}, "sites": [["Zn", "3a", 0, 0, 0], ["Zn", "3a", 0, 0, 0.1687], ["In", "3a", 0, 0, 0.4072], ["In", "3a", 0, 0, 0.5848], ["S", "3a", 0, 0, 0.0957], ["S", "3a", 0, 0, 0.2234], ["S", "3a", 0, 0, 0.3523], ["S", "3a", 0, 0, 0.4881], ["S", "3a", 0, 0, 0.9506]], "relaxed_in": "HSEsol", "starting_structure": "a calculated one from the Materials Project", "before_relaxation": {"space_group": "R3m", "cell": {"a": 3.922, "c": 46.897}, "sites": [["Zn", "3a", 0, 0, 0], ["Zn", "3a", 0, 0, 0.1711], ["In", "3a", 0, 0, 0.4051], ["In", "3a", 0, 0, 0.5868], ["S", "3a", 0, 0, 0.094], ["S", "3a", 0, 0, 0.2259], ["S", "3a", 0, 0, 0.3517], ["S", "3a", 0, 0, 0.4911], ["S", "3a", 0, 0, 0.9521]]}}, "notes_on_the_results": {"notes": ["Relaxed Zn₂In₂S₅: space group R3m, 9 atoms in the primitive cell, 21.50 Å³ per atom, 4.47 g/cm³", "Neighbours: Zn1 and Zn2 have 4 S at 2.23 to 2.47 Å [ZnS₄ tetrahedron, angles 106 to 113°]. In1 has 4 S (3 at 2.43 and 1 at 2.47 Å) [InS₄ tetrahedron, angles 105 to 114°]. In2 has 6 S (3 at 2.56 and 3 at 2.66 Å) [InS₆ octahedron, angles 85 to 98°]. S1 has 3 In at 2.43 Å. S2 and S5 have 1 Zn at 2.23 to 2.47 Å and 3 In at 2.56 to 2.66 Å. S3 has 3 Zn at 2.39 Å and 1 In at 2.47 Å. S4 has 3 Zn at 2.31 Å. The shortest Zn–Zn distance is 3.86 Å and In–In 3.86 Å.", "The strongest bonds, judged by their lengths, form layers, and the shortest contact between those is Zn–S at 3.29 Å.", "Formation energy: −0.744 eV per atom, from hcp Zn (space group P6_3/mmc), tetragonal In (space group I4/mmm) and orthorhombic S₈ (space group Fddd).", "Magnetism: no moments.", "r²SCAN had relaxed the crystal to 22.13 Å³ per atom.", "Band gap (HSEsol): 0.92 eV, direct, at Γ. The valence bands are as high at the zone-boundary point k = (0, 0, 1.5), to within 0.01 eV. On this structure r²SCAN's gap is 0.48 eV, and direct. Here k is in the reciprocal axes of the conventional cell."]}, "run_times": {"this_calculation": ["r²SCAN single point, 6 runs (9 atoms): from 4 s (100 k-points, light settings) to 7 s (200 k-points) on 4 vCPUs (AMD EPYC), summing to 36 s.", "r²SCAN relaxation (9 atoms, 121 k-points, 7 steps): 12 s on 4 vCPUs (AMD EPYC).", "r²SCAN relaxation (9 atoms, 200 k-points, 2 steps): 8 s on 16 vCPUs (AMD EPYC).", "HSEsol relaxation (9 atoms, 49 k-points, 9 steps): 4.8 min on 16 vCPUs (Intel Xeon).", "r²SCAN single point with band energies, 2 runs (9 atoms, 128 k-points): 7 s (bands at 13 k-points) and 14 s (bands at 88 k-points) on 4 vCPUs (AMD EPYC).", "HSEsol single point with band energies (9 atoms, 100 k-points, bands at 1 k-point): 45 s on 16 vCPUs (AMD EPYC).", "Together these used 96 vCPU-minutes."]}}